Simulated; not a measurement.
{"formula": "B6P", "space_group": "R-3m", "property": "quasiparticle band gap", "method": {"name": "G₀W₀ from r²SCAN, without phonons or spin–orbit coupling", "program": "dft", "known_error": "In our tests on 44 semiconductors without heavy atoms, none an oxide, G₀W₀ from r²SCAN missed the measured band gap by 0.15 eV on average, and was more often too wide."}, "notes": ["The DFT code gives the quasiparticle levels, and our own scripts extrapolate them in plane waves and k-points and interpolate them onto a denser mesh of k-points.", "Coordinates of k are in the reciprocal axes of the conventional cell."], "structure": {"cell": {"a": 5.98, "c": 11.829}, "sites": [["B", "18h", 0.1046, 0.8954, 0.3826], ["B", "18h", 0.1555, 0.8445, 0.5284], ["P", "6c", 0, 0, 0.0949]], "relaxed_in": "r²SCAN", "starting_structure": "a calculated one from the Materials Project"}, "values": {"band_gap_eV": 3.36, "gap_type": "indirect", "valence_top_at": "zone-boundary point k = (0, 0, 1.5)", "conduction_bottom_at": "zone-boundary point k = (0.5, 0, 0.5)", "least_direct_gap_eV": 3.63, "least_direct_gap_at": "zone-boundary point k = (0.5, 0, 0.5)", "numerical_error_eV": 0.07, "quasiparticle_weight_at_valence_top": 0.8, "quasiparticle_weight_at_conduction_bottom": 0.81, "gap_between_the_same_states_in_r²SCAN_eV": 2.67, "gap_between_the_same_states_with_bare_exchange_eV": 8.3}, "measured": ["The measured band gap is 3.35 eV, at an unstated temperature, taken here to be of the form with space group R-3m (quoted by Frye et al., Journal of Vacuum Science & Technology A, 2015).", "A measured gap includes the effects of vibrations and of spin–orbit coupling, which usually narrow it, and an optical one is lower again by the exciton's binding. Where the gap is indirect, a value that isn't said to be direct or indirect may be the lowest direct gap.", "Measured: band gap 3.3 eV (300 K, indirect).", "Measured: band gap 3.4 eV (rhombohedral, 298 K, indirect)."], "ground_state": {"method": "r²SCAN", "program": "dft", "energy_above_hull_meV_per_atom": 0, "band_gap_eV": 2.67, "magnetic_order": "none"}, "notes_on_the_results": {"notes": ["On 64 k-points, with the screening and the empty bands cut off at 100 eV, G₀W₀'s gap is an unconverged 3.30 eV. Extrapolating the mesh, from 32 and 64 points, changes that by −0.01 eV. Extrapolating the basis, by runs with harder PAW files and cutoffs of up to 400 eV on a coarser mesh, and by a remainder that is fitted to higher cutoffs in small cells, changes it by +0.07 eV. The numerical error is about ±0.07 eV, mostly from the basis."]}, "run_times": {"this_property": ["G₀W₀@r²SCAN quasiparticle energies with their ground state, 5 runs (14 atoms): from 4 s (4 k-points, 300 bands, 100 eV screening cutoff) to 12 s (4×4×4 k-mesh, 300 bands, 100 eV screening cutoff) on 4 vCPUs (AMD EPYC), summing to 40 s.", "G₀W₀@r²SCAN quasiparticle energies with their ground state (14 atoms, 4 k-points, 2,241 bands, 400 eV screening cutoff): 13 s on 16 vCPUs (AMD EPYC).", "r²SCAN single point with band energies (14 atoms, 80 k-points, bands at 8 k-points): 3 s on 4 vCPUs (AMD EPYC).", "Together these used 6.3 vCPU-minutes."]}}